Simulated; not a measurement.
{"formula": "Sr8Ru3N8", "space_group": "C2/m", "property": "magnetic ground state among collinear orders", "method": {"name": "r²SCAN", "program": "dft", "known_error": "On metals with no moment on V to Ni or in an f shell in our tests, it told rightly whether a magnet has a net moment or is an antiferromagnet in 4 of 7, gave moments to 7 of 18 that have no magnetic order, and made weak magnets' moments several times too large. Its competing phases and elements may have used any of our builds. Put on one zero, their energies agreed within 0.13 meV per atom in nine of ten, but about one magnetic run in fifty ended in another state."}, "notes": ["The moments are spins alone, and a site's is that within a sphere whose radius is about 0.4 of its atom's shortest bond.", "A label such as Ru2 counts that element's sites, in the structure's order.", "r²SCAN can give a metal moments that are too large, or that the real one lacks, and can choose the wrong order."], "caution": "Some of these results are doubtful; see the notes after them.", "values": {"magnetic_order": "antiferromagnetic", "kind_of_order_is_decided_in_this_method": false, "net_moment_μB_per_formula_unit": 0.0, "site_moments_μB": {"Ru2": [0.48, -0.48], "N2": [0.15, -0.15], "N3": [0.16, -0.16], "N4": [0.05, -0.05]}, "list_of_orders": [{"order": "parallel spins", "energy_meV_per_magnetic_atom": 0}, {"order": "the ground state's order (spins opposed in half of the Ru2–Ru2 pairs at 5.17 Å, half at 5.20 Å and none at 6.91 Å)", "energy_meV_per_magnetic_atom": 1.3}, {"order": "spins opposed in 1/4 of the Ru2–Ru2 pairs at 5.17 Å, 1/4 at 5.20 Å and all at 6.91 Å", "energy_meV_per_magnetic_atom": 2.5}, {"order": "spins opposed in all of the Ru2–Ru2 pairs at 5.17 Å, all at 5.20 Å and none at 6.91 Å", "energy_meV_per_magnetic_atom": 2.9}]}, "structure": {"cell": {"a": 18.983, "b": 5.312, "c": 7.593, "beta": 105.96}, "sites": [["Sr", "4i", 0.1007, 0, 0.4587], ["Sr", "4i", 0.1669, 0, 0.9699], ["Sr", "4i", 0.3012, 0, 0.6981], ["Sr", "4i", 0.475, 0, 0.2446], ["Ru", "2a", 0, 0, 0], ["Ru", "4i", 0.3135, 0, 0.293], ["N", "4i", 0.0256, 0, 0.7869], ["N", "4i", 0.2216, 0, 0.3337], ["N", "4i", 0.3257, 0, 0.0615], ["N", "4i", 0.4, 0, 0.4977]], "relaxed_in": "r²SCAN", "starting_structure": "a calculated one from the Alexandria database"}, "ground_state": {"method": "r²SCAN", "program": "dft", "energy_above_hull_meV_per_atom": 10}, "notes_on_the_results": {"notes": ["By their coarse meshes of k-points, the list's energies can be several meV off.", "The magnetic order is undecided, since the lowest states are too close to rank with confidence. One of them has a net moment of 2.6 μB per formula unit, and the values are for another. Spins are opposed in half of the Ru2–Ru2 pairs at 5.17 Å and in half at 5.19 Å. The spins form (110) layers 1.9 to 3.2 Å apart, two up and two down.", "This is the lowest state found from 12 collinear starts. The list's distances and energies, per magnetic atom, are from rougher runs with fewer k-points, on the structure relaxed from parallel spins. With the two compared states relaxed and with the full k-points, this state lies 1.8 meV per magnetic atom below parallel spins. The list leaves out further states, from +3.5 up. The atoms that count as magnetic here are 2/3 of the Ru.", "The ground state leaves out spin–orbit coupling, which is strong on Ru, and can change or remove the moments, and with them the order and any gap."]}}